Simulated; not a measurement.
{"formula": "SrAs4", "space_group": "P4_12_12", "property": "refractive index and optical absorption", "method": {"name": "r²SCAN+rVV10 by independent particles, moved to HSE06's gap, without excitons, local fields, phonons or spin–orbit coupling", "program": "dft", "known_error": "In our tests on 54 crystals with direct gaps over 1.2 eV, it missed the refractive index measured below the gap by 3% on average, while Abbe numbers were about a quarter too high, and absorption near the edge was often only half the measured."}, "notes": ["The onsets share the error of HSE06's gap. In our tests on 150 semiconductors to which it gave 1 to 4 eV, HSE06 missed the measured gap by 0.3 eV on average, and was up to about 1 eV too narrow in ionic ones.", "Coordinates of k are in the reciprocal axes of the conventional cell."], "caution": "Some of these results are doubtful; see the notes after them.", "structure": {"cell": {"a": 5.865, "c": 17.14}, "sites": [["Sr", "4a", 0.2235, 0.2235, 0], ["As", "8b", 0.0233, 0.0776, 0.6203], ["As", "8b", 0.0984, 0.6811, 0.8013]], "relaxed_in": "r²SCAN+rVV10", "starting_structure": "a guess, made by putting other elements into another crystal's structure, and relaxing or resizing it with learned potentials"}, "values": {"refractive_index_at_long_wavelengths": 2.96, "electronic_permittivity": 8.74, "refractive_index_at_589_nm": 3.78, "refractive_index_at_589_nm_by_polarisation": {"across c": 3.68, "along c": 3.97}, "birefringence_at_long_wavelengths": 0.09, "birefringence_at_589_nm": 0.285, "abbe_number": null, "onset_of_direct_absorption_at_1_per_μm_eV": 1.85, "onset_above_band_gap_eV": 0.29, "onset_of_direct_absorption_at_10_per_μm_eV": 2.2, "direct_absorption_at_589_nm_per_μm": 4.9, "efficiency_of_an_ideal_solar_cell_0.5_μm_thick_by_direct_absorption_percent": 22.8}, "ground_state": {"method": "r²SCAN+rVV10", "program": "dft", "energy_above_hull_meV_per_atom": 112, "magnetic_order": "none"}, "notes_on_the_results": {"notes": ["Every transition is moved up by 0.49 eV, which makes the least direct gap 1.66 eV, as in HSE06. The band gap in HSE06 is 1.56 eV, and without phonons nothing is absorbed between the two.", "The transition across r²SCAN+rVV10's least direct gap, at a point near k = (0.1, 0.1, 0), is weak: its Kane energy 2|p|²/m is 0.03 eV, as a mean over polarisations (0.03 across c and 0.02 along c). That is summed over the 2 transitions within about 0.03 eV of the lowest. The first transition at that point whose mean Kane energy is 1 eV or more lies 0.82 eV higher.", "Some polarisation reaches 1 per μm at 1.82 eV, and at 1.91 eV all of them do, a spread of 0.08 eV. By axis, it is first reached at 1.82 eV across c and 1.91 eV along c.", "Up to 9 eV, the mean ε₂, smoothed by 0.1 eV, has peaks of 11 at 3.5 eV, 9.4 at 4.8 eV and 10 at 6.2 eV.", "Light of 589 nm lies above the direct gap, so the index there is the real part of a complex one, which we haven't tested and which can change fast with the wavelength. The mean index rises by 0.2449 from 656 to 486 nm, for an Abbe number of 11.4, which doesn't count, since the crystal absorbs at or near those wavelengths.", "Sunlight (AM1.5G) offers 26.7 mA/cm² above the band gap of 1.56 eV, of which a film 500 nm thick on a mirror, with no reflection at its front, absorbs 19.6 by direct transitions. With only the radiative loss of a perfect absorber with that gap, a film's efficiency would be 22.8%.", "The remaining notes are on the crystal's structure and ground state.", "At its size, the gap in r²SCAN+rVV10 is typically 20 to 40% too narrow, by our tests, and can be under half the real one."]}, "run_times": {"this_property": ["HSE06 single point with band energies (20 atoms, 36 k-points, bands at 7 k-points): 64 s on 32 vCPUs (AMD EPYC).", "r²SCAN+rVV10 single point with independent-particle optics (20 atoms, 32 k-points, 16-point k-mesh for the optics, 264 bands, k·p interpolation between the k-points): 1.9 min on 4 vCPUs (AMD EPYC).", "r²SCAN+rVV10 single point with independent-particle optics (20 atoms, 32 k-points, 1 k-point for the optics, 52 empty bands): 69 s on 4 vCPUs (AMD EPYC).", "Together these used 46 vCPU-minutes."]}}